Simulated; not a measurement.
{"formula": "LaAgIn3", "space_group": "I4mm", "property": "Bader charges", "method": {"name": "r²SCAN, with Bader's analysis of the density", "program": "our DFT code", "known_error": "In our tests on over 100 crystals, our DFT code's and VASP's mean charges of an element differed by 0.01 e in the median, and by about 0.3 e at most, in perchlorates, where our DFT code's match a calculation with all the electrons."}, "notes": ["Sites are numbered by element in the order of the structure's list, and are given only where an element's atoms differ by 0.05 e or more.", "A Bader charge is not an oxidation state: in a salt it's usually smaller, and in an alloy it also counts how the atoms share the space.", "Our own script averages the atoms' charges, and gives any maximum of the density on a bond between two like atoms of a non-metal or metalloid to those atoms.", "Electrons between the atoms, as in an electride, count as an atom's unless the density has a maximum there."], "structure": {"cell": {"a": 4.587, "c": 12.163}, "sites": [["La", "2a", 0, 0, 0], ["Ag", "2a", 0, 0, 0.379], ["In", "2a", 0, 0, 0.596], ["In", "4b", 0, 0.5, 0.2508]], "relaxed_in": "r²SCAN", "starting_structure": "a calculated one from the Alexandria database"}, "values": {"mean_charges_e": {"La": 1.48, "Ag": -0.77, "In": -0.24}, "charges_of_unlike_sites_e": {"In1": -0.5, "In2": -0.11}, "mean_basin_volumes_Å3": {"La": 26.1, "Ag": 24.3, "In": 25.9}}, "ground_state": {"method": "r²SCAN", "program": "our DFT code", "energy_above_hull_meV_per_atom": 3, "magnetic_order": "none"}, "run_times": {"this_property": ["Our DFT code, r²SCAN single point with Bader charges (5 atoms, 800 k-points): 20 s on 4 vCPUs (AMD EPYC)."]}}